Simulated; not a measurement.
{"formula": "Ca2MgNiGa6", "space_group": "P-3m1", "property": "orbital make-up of the electronic states", "method": {"name": "r²SCAN, with Löwdin's projections of the states", "program": "our DFT code", "known_error": "In our tests on 61 crystals, our DFT code and VASP agreed within 0.05 eV on a centre and 1 point on a share nine times in ten, but another choice of orbitals often changes a share by 10 to 60% of itself, and typically moves a centre by 0.1 eV, or by 0.3 for an early metal's d and 0.7 for a metal's p."}, "notes": ["Our DFT code projects the states on free atoms' orbitals, made orthogonal by Löwdin's method, and our own script averages over energy, so counts and shares are approximate.", "A shell's centre is the mean energy of the middle 80% of its filled states, over all its element's atoms, and its marks are the means around their 10% and 90% points. Its count includes its share of the bonds, so a formally empty shell has one too.", "Energies are from the Fermi level, and states are counted down to −12 eV, or −17 for Ga 4s and Ga 4p. A shell may have gaps between its marks, so its centre is a mean and needn't be a level. Weight in a distant band can pull a mark far out, and the centre too.", "Densities of states are of both spins, and are converged to about 5%, except beside narrow peaks and in dips. Those at the Fermi level are averaged over about 0.1 eV, so beside a steep edge they take in its tail.", "The rest of the states lies in shells that aren't named, such as most elements' outer s, or in no orbital, as between the atoms. Most metals' empty p shells aren't projected on, so their neighbours' counts and shares take in part of that weight.", "The empty d shell of Ca is projected on for the shares, and not for the counts.", "The d shell of Ca is wide enough to take in part of the neighbours' states, so its weight at the Fermi level can be too high."], "values": {"filled_shells": {"Ni 3d": {"electrons_per_atom": 8.9, "centre_eV": -2.28, "lower_mark_eV": -3.6, "upper_mark_eV": -0.9}, "Ga 4s": {"electrons_per_atom": 1.3, "centre_eV": -6.21, "lower_mark_eV": -9.4, "upper_mark_eV": -1.9}, "Ga 4p": {"electrons_per_atom": 2.5, "centre_eV": -2.91, "lower_mark_eV": -7.4, "upper_mark_eV": -0.5}}, "states_at_the_fermi_level_per_eV_per_atom": 0.37, "mean_states_per_eV_per_atom_in_ranges_from_the_fermi_level": {"−1.5 to 0 eV": 0.57, "−0.3 to 0 eV": 0.44, "0 to 0.3 eV": 0.36, "0 to 1.5 eV": 0.3}, "shares_at_the_fermi_level_percent": {"Ga 4p": 55, "Ca 3d": 21, "Ni 3d": 10, "Ga 4s": 9, "the rest": 5}, "states_at_the_fermi_level_per_eV_per_atom_of_its_element": {"Ca 3d": 0.38, "Ni 3d": 0.38, "Ga 4s": 0.055, "Ga 4p": 0.34}}, "structure": {"cell": {"a": 6.275, "c": 5.769}, "sites": [["Ca", "2d", "1/3", "2/3", 0.1578], ["Mg", "1a", 0, 0, 0], ["Ni", "1b", 0, 0, 0.5], ["Ga", "6i", 0.1961, 0.8039, 0.6726]], "relaxed_in": "r²SCAN", "starting_structure": "a calculated one from the Alexandria database"}, "ground_state": {"method": "r²SCAN", "program": "our DFT code", "energy_above_hull_meV_per_atom": 91, "magnetic_order": "none"}, "notes_on_the_results": {"notes": ["Within 1.5 eV of the Fermi level the density of states, per eV and atom and averaged over about 0.1 eV, is highest (0.70) at the lower end of that range. Within 1.5 eV of the Fermi level it is lowest (0.16) at +0.60 eV."]}, "run_times": {"this_property": ["Our DFT code, r²SCAN single point with density of states, 2 runs (10 atoms, 294 k-points, 12×12×12 k-mesh for the density of states): 18 to 20 s each on 16 vCPUs (AMD EPYC).", "Of these, the runs added for the analysis of the shells (methods run: r²SCAN) used 4.8 vCPU-minutes.", "Of these, the runs added for the analysis of the Fermi level (methods run: r²SCAN) used 5.3 vCPU-minutes.", "A calculation may also rest on runs that weren't added for it."]}}